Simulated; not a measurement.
{"material": "amorphous Sr₀.₆Be₀.₄O₁ on GaN", "family": "amorphous insulators on GaN and silicon carbide", "design": {"channel": "GaN", "host": "Sr", "guest": "Be", "share": 0.4, "nitrogen": 0}, "what": "one cell of amorphous Sr₀.₆Be₀.₄O₁", "formula": "Be23Sr35O58", "method": "Quenched from the melt with the learned potential PET-MAD, which also gave the vibrations, and relaxed with its cell in r²SCAN (our DFT code). The gap with vibrations is from one snapshot, so its difference from the gap at rest is noisy. A gap is at Γ. It passes over one filled level for every 20 anions, and up to as many empty ones that are spread over fewer than ten atoms. The optical permittivity is from r²SCAN in VASP.", "check_against_measurements": {"summary": "Barriers for holes were compared with 18 photoemission values from three groups, mostly of simple oxides on GaN. A change of insulator within one group's values was 0.63 eV off, against 1.03 eV for predicting no change, but among the metal oxides alone it was hardly better than predicting no change. Barriers for electrons failed the same check (1.6 eV off, no better than no change), and oxynitrides, the interface's own dipole and the other properties are unchecked.", "properties": {"barrier for holes": {"bar": "missed, with an error in a change of 0.63 eV, where 0.5 was allowed and predicting no change gives 1.03", "least_change_taken_as_resolved": "0.65 eV"}}, "failed": {"barrier for electrons": "an error in a change of 1.63 eV, against a bar of 0.50 and 1.60 for predicting no change"}}, "caveats": ["The hybrid's gaps of these glasses can miss those of real films by about 2 eV either way. Silica's is 9.9 eV against a measured 8.9 (Afanas'ev and Stesmans, 2000), and MgO's barriers on GaN are 2.3 eV for holes and 0.1 for electrons, against a measured 1.2 and 2.8 (Supardan and colleagues, 2019)."], "caution": "Some of these results are doubtful; see the notes after them.", "quench_ps": 14.1, "partly_crystallised": false, "density_g_cm3": 4.099, "optical_permittivity_zz": 3.139, "gap_ev": {"r2scan": 3.42, "hse06": 4.39, "dielectric_dependent_pbe0": 5.72, "dielectric_dependent_pbe0_with_vibrations": 5.558}, "cations": {"Be": {"anions_around": 3.261, "median_bond_angstrom": 1.57}, "Sr": {"anions_around": 6.171, "median_bond_angstrom": 2.562}}, "largest_force_left_ev_angstrom": 0.045, "structure_from_learned_potential": {"lattice_angstrom": [[11.947, 0.0, 0.0], [0.0, 11.947, 0.0], [0.0, 0.0, 11.947]], "sites_fractional": [["O", 0.7614, 0.6024, 0.7828], ["O", 0.3096, 0.7477, 0.7121], ["O", 0.9786, 0.2357, 0.4308], ["O", 0.1909, 0.174, 0.408], ["O", 0.3832, 0.0696, 0.5563], ["O", 0.4049, 0.8494, 0.5358], ["Sr", 0.3083, 0.5206, 0.1454], ["Sr", 0.8941, 0.7826, 0.7878], ["Sr", 0.2534, 0.1973, 0.6394], ["Sr", 0.7635, 0.0766, 0.9071], ["O", 0.9042, 0.6015, 0.2894], ["O", 0.8693, 0.3616, 0.694], ["O", 0.2155, 0.9315, 0.6225], ["O", 0.3549, 0.6996, 0.0536], ["Be", 0.9128, 0.9564, 0.0536], ["O", 0.2119, 0.5188, 0.8648], ["Sr", 0.3695, 0.5113, 0.4058], ["Be", 0.1908, 0.8026, 0.66], ["Sr", 0.5451, 0.1007, 0.7011], ["Sr", 0.6294, 0.3436, 0.3628], ["O", 0.031, 0.5443, 0.6251], ["Sr", 0.2314, 0.5613, 0.6655], ["Sr", 0.8732, 0.1802, 0.6092], ["Be", 0.6831, 0.5043, 0.8138], ["Sr", 0.4276, 0.5856, 0.8849], ["Sr", 0.8136, 0.5348, 0.5893], ["Be", 0.7769, 0.3233, 0.7699], ["O", 0.1484, 0.7227, 0.5476], ["O", 0.5424, 0.2107, 0.503], ["Be", 0.3872, 0.8112, 0.9839], ["Be", 0.3626, 0.9399, 0.153], ["Be", 0.7721, 0.9608, 0.7001], ["Sr", 0.1435, 0.7119, 0.9271], ["O", 0.4675, 0.7782, 0.8732], ["Sr", 0.2817, 0.3367, 0.9132], ["Sr", 0.0559, 0.2189, 0.0301], ["Be", 0.8017, 0.6115, 0.9091], ["O", 0.5745, 0.4893, 0.4851], ["O", 0.6313, 0.7083, 0.504], ["O", 0.4331, 0.6559, 0.2562], ["Sr", 0.1049, 0.7043, 0.3391], ["O", 0.0963, 0.6976, 0.1328], ["Be", 0.6853, 0.2989, 0.1206], ["O", 0.8357, 0.4201, 0.4267], ["O", 0.4795, 0.0492, 0.3512], ["Be", 0.3631, 0.8387, 0.8038], ["Sr", 0.1343, 0.9067, 0.1322], ["O", 0.4565, 0.43, 0.0328], ["O", 0.7824, 0.2086, 0.3483], ["Sr", 0.0227, 0.9117, 0.5471], ["Be", 0.3523, 0.9506, 0.6191], ["Be", 0.3717, 0.7392, 0.178], ["Be", 0.0323, 0.6709, 0.5906], ["O", 0.411, 0.9477, 0.7408], ["O", 0.0856, 0.7936, 0.7424], ["O", 0.4553, 0.8998, 0.0719], ["Sr", 0.0952, 0.9967, 0.7911], ["Sr", 0.3655, 0.055, 0.9209], ["O", 0.2807, 0.8694, 0.9164], ["O", 0.5649, 0.4754, 0.7849], ["Be", 0.8086, 0.3506, 0.978], ["Sr", 0.5786, 0.8146, 0.6769], ["O", 0.3194, 0.8472, 0.2343], ["O", 0.9717, 0.8728, 0.9778], ["O", 0.6811, 0.7765, 0.2138], ["Sr", 0.673, 0.0631, 0.4246], ["Sr", 0.9339, 0.0712, 0.2914], ["Be", 0.3724, 0.7416, 0.5949], ["Sr", 0.6159, 0.5897, 0.1613], ["O", 0.2793, 0.3936, 0.5653], ["O", 0.4138, 0.2445, 0.783], ["O", 0.8956, 0.9938, 0.7145], ["O", 0.7187, 0.8969, 0.8016], ["Sr", 0.2939, 0.2283, 0.2471], ["O", 0.4284, 0.629, 0.5683], ["Be", 0.8804, 0.4811, 0.3237], ["O", 0.4316, 0.3908, 0.254], ["Sr", 0.0926, 0.4074, 0.464], ["O", 0.9192, 0.385, 0.0335], ["O", 0.1968, 0.3407, 0.1025], ["Sr", 0.5068, 0.8153, 0.3628], ["Sr", 0.6307, 0.8334, 0.9768], ["O", 0.7186, 0.6459, 0.9998], ["O", 0.7301, 0.4096, 0.1694], ["Sr", 0.06, 0.4929, 0.1521], ["O", 0.7838, 0.9366, 0.3192], ["Sr", 0.5661, 0.066, 0.1396], ["O", 0.9183, 0.728, 0.5614], ["O", 0.7548, 0.4054, 0.8753], ["Be", 0.8769, 0.2995, 0.3706], ["O", 0.7552, 0.2441, 0.0282], ["Sr", 0.482, 0.3749, 0.6286], ["Sr", 0.265, 0.9761, 0.4064], ["O", 0.1828, 0.5153, 0.3196], ["O", 0.1691, 0.1715, 0.8712], ["O", 0.0667, 0.121, 0.5914], ["O", 0.0685, 0.9142, 0.341], ["Be", 0.4605, 0.1164, 0.4652], ["Be", 0.5522, 0.6088, 0.5216], ["Sr", 0.7965, 0.7488, 0.4002], ["Be", 0.8561, 0.3814, 0.1518], ["O", 0.6957, 0.9858, 0.602], ["Be", 0.4827, 0.3628, 0.1408], ["O", 0.9306, 0.6246, 0.9241], ["O", 0.7842, 0.9377, 0.0911], ["Sr", 0.5704, 0.2936, 0.9089], ["O", 0.565, 0.2633, 0.1402], ["O", 0.715, 0.2137, 0.7629], ["Sr", 0.8914, 0.7154, 0.1004], ["Sr", 0.99, 0.4692, 0.8154], ["Be", 0.7473, 0.8864, 0.2081], ["O", 0.9822, 0.0528, 0.1015], ["O", 0.5693, 0.0836, 0.9415], ["Be", 0.0817, 0.1694, 0.4732], ["O", 0.3061, 0.0533, 0.1384], ["O", 0.9316, 0.3754, 0.2545]]}, "structure_after_r2scan": {"lattice_angstrom": [[12.078, 0.272, 0.216], [0.272, 11.999, 0.071], [0.216, 0.071, 11.756]], "sites_fractional": [["O", 0.7413, 0.6151, 0.7884], ["O", 0.3093, 0.7436, 0.7193], ["O", 0.004, 0.2425, 0.4128], ["O", 0.2118, 0.1704, 0.4236], ["O", 0.3895, 0.0581, 0.5587], ["O", 0.4113, 0.8398, 0.5423], ["Sr", 0.3011, 0.5214, 0.1457], ["Sr", 0.8924, 0.7892, 0.7883], ["Sr", 0.2579, 0.1932, 0.6384], ["Sr", 0.7623, 0.0725, 0.8916], ["O", 0.8656, 0.6066, 0.2828], ["O", 0.8803, 0.3655, 0.7029], ["O", 0.2186, 0.9283, 0.6247], ["O", 0.3411, 0.7024, 0.0609], ["Be", 0.9229, 0.9576, 0.0409], ["O", 0.2111, 0.5213, 0.8779], ["Sr", 0.3634, 0.5159, 0.4069], ["Be", 0.1981, 0.7987, 0.6521], ["Sr", 0.5437, 0.0858, 0.7012], ["Sr", 0.6138, 0.3261, 0.351], ["O", 0.0377, 0.5591, 0.645], ["Sr", 0.2365, 0.5592, 0.6745], ["Sr", 0.8767, 0.1972, 0.5976], ["Be", 0.6738, 0.5092, 0.8129], ["Sr", 0.4242, 0.5822, 0.891], ["Sr", 0.8322, 0.5525, 0.5963], ["Be", 0.7772, 0.3292, 0.7676], ["O", 0.1734, 0.7165, 0.5425], ["O", 0.5394, 0.2, 0.5025], ["Be", 0.3794, 0.8085, 0.9869], ["Be", 0.3612, 0.9397, 0.1578], ["Be", 0.764, 0.9474, 0.6789], ["Sr", 0.1393, 0.7144, 0.9255], ["O", 0.4621, 0.772, 0.8776], ["Sr", 0.2788, 0.333, 0.9143], ["Sr", 0.0471, 0.2189, 0.0254], ["Be", 0.7885, 0.6185, 0.9135], ["O", 0.564, 0.4785, 0.4609], ["O", 0.6416, 0.6833, 0.5031], ["O", 0.4404, 0.6536, 0.256], ["Sr", 0.0886, 0.7076, 0.355], ["O", 0.082, 0.7012, 0.1366], ["Be", 0.6825, 0.2934, 0.1107], ["O", 0.878, 0.4312, 0.4469], ["O", 0.4956, 0.0381, 0.3521], ["Be", 0.3603, 0.8348, 0.807], ["Sr", 0.1397, 0.8976, 0.1358], ["O", 0.4354, 0.4098, 0.0251], ["O", 0.7963, 0.2219, 0.3857], ["Sr", 0.0264, 0.9252, 0.5505], ["Be", 0.3573, 0.9429, 0.622], ["Be", 0.3734, 0.7375, 0.1831], ["Be", 0.0503, 0.689, 0.6089], ["O", 0.409, 0.9419, 0.7456], ["O", 0.0801, 0.7813, 0.7213], ["O", 0.4451, 0.8965, 0.0664], ["Sr", 0.1043, 0.9905, 0.7999], ["Sr", 0.3631, 0.0533, 0.921], ["O", 0.2714, 0.8708, 0.9188], ["O", 0.5605, 0.4776, 0.7798], ["Be", 0.8027, 0.3531, 0.9731], ["Sr", 0.5821, 0.7885, 0.6801], ["O", 0.3228, 0.8479, 0.2418], ["O", 0.9837, 0.8808, 0.9535], ["O", 0.6746, 0.8082, 0.2198], ["Sr", 0.6839, 0.0656, 0.424], ["Sr", 0.9465, 0.0801, 0.2913], ["Be", 0.3759, 0.7325, 0.5991], ["Sr", 0.6429, 0.6015, 0.2008], ["O", 0.2815, 0.3933, 0.5727], ["O", 0.4165, 0.2364, 0.7806], ["O", 0.8796, 0.9944, 0.6925], ["O", 0.7102, 0.8984, 0.7913], ["Sr", 0.2781, 0.2385, 0.2487], ["O", 0.435, 0.6194, 0.5732], ["Be", 0.8766, 0.4887, 0.3309], ["O", 0.4187, 0.3842, 0.2529], ["Sr", 0.091, 0.4144, 0.4813], ["O", 0.9095, 0.3886, 0.0286], ["O", 0.1785, 0.3409, 0.0996], ["Sr", 0.5088, 0.8177, 0.3641], ["Sr", 0.6224, 0.8364, 0.976], ["O", 0.7127, 0.6512, 0.015], ["O", 0.7188, 0.4015, 0.1635], ["Sr", 0.0508, 0.495, 0.1531], ["O", 0.803, 0.9528, 0.3043], ["Sr", 0.5458, 0.0626, 0.1413], ["O", 0.9414, 0.7354, 0.5423], ["O", 0.7449, 0.4104, 0.8732], ["Be", 0.8927, 0.3102, 0.3774], ["O", 0.7567, 0.241, 0.0159], ["Sr", 0.4859, 0.3687, 0.6259], ["Sr", 0.2696, 0.9731, 0.4097], ["O", 0.1711, 0.5166, 0.3208], ["O", 0.1723, 0.1648, 0.8709], ["O", 0.0672, 0.128, 0.5936], ["O", 0.078, 0.924, 0.3435], ["Be", 0.4648, 0.1053, 0.4647], ["Be", 0.5547, 0.5935, 0.5145], ["Sr", 0.7919, 0.778, 0.4155], ["Be", 0.8456, 0.3888, 0.1489], ["O", 0.6955, 0.9368, 0.5733], ["Be", 0.4744, 0.3558, 0.1378], ["O", 0.9174, 0.6313, 0.9209], ["O", 0.7964, 0.933, 0.0741], ["Sr", 0.5688, 0.2895, 0.9022], ["O", 0.5652, 0.2586, 0.1385], ["O", 0.7139, 0.2235, 0.7486], ["Sr", 0.8836, 0.7253, 0.1002], ["Sr", 0.9922, 0.4703, 0.8272], ["Be", 0.7545, 0.9035, 0.2], ["O", 0.9905, 0.0459, 0.0967], ["O", 0.568, 0.0785, 0.9357], ["Be", 0.0947, 0.1734, 0.4736], ["O", 0.3174, 0.06, 0.1494], ["O", 0.9156, 0.3831, 0.2525]]}, "notes_on_the_results": {"known_limit": "Against 12 measured cases on GaN and SiC, ten of this method's conduction edges were within about 0.8 eV, as often high as low. MgO's was about 3 eV too low, and that of an oxide of Al and Ti 1.5 eV too high. So a change in the barrier for electrons between insulators was no better than predicting none. "}, "run_times": ["r²SCAN and HSE06 on the channel's crystal in our DFT code (4 atoms): 11 s on 16 vCPUs (Intel Xeon).", "melt, quench and vibrations of the glass with PET-MAD, 6 runs (116 atoms): 2,767 to 3,716 s each on 4 vCPUs (AMD EPYC).", "r²SCAN relaxation of the glass in our DFT code, 6 runs (116 atoms): 220 to 583 s each on 16 vCPUs (AMD EPYC, Intel Xeon).", "levels of the glass in our DFT code, once with HSE06 and twice with dielectric-dependent PBE0, 6 runs (116 atoms): 228 to 408 s each on 16 vCPUs (AMD EPYC, Intel Xeon).", "melt and quench of the insulator on the channel with PET-MAD, 10 runs (297 atoms): 1,052 to 1,552 s each on 16 vCPUs (AMD EPYC, Intel Xeon).", "r²SCAN relaxation of the stack in our DFT code, 10 runs (387 atoms): 393 to 773 s each on 16 vCPUs (AMD EPYC, Intel Xeon)."]}